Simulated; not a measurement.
{"formula": "K3ScU2O9", "space_group": "P-3m1", "property": "relaxed structure and formation energy", "method": {"name": "r²SCAN", "program": "dft", "known_error": "On compounds of Pa to Cm in our tests, with or without rVV10, it missed over 50 measured formation enthalpies by 0.07 to 0.08 eV per atom and 147 volumes by 2.2% on average. Its competing phases and elements may have used any of our builds. Put on one zero, their energies agreed within 0.13 meV per atom in nine of ten, but about one magnetic run in fifty ended in another state."}, "notes": ["A learned potential took the relaxation's first steps, and DFT finished it. No distortion of lower symmetry was looked for, except any that an order of spins or orbitals brings, so the crystal may be unstable against one.", "The values with spin–orbit coupling rest on a further run, with no atom moved. All the others leave it out. With Pa to Cm we haven't tested the coupling's effect on the formation energy against measurement, and it can differ much between functionals and between programs.", "The hull is built from a list of measured and predicted phases of these elements, in the same method. Most of those were relaxed by a learned potential and then loosely by DFT, which in a few left the potential's cell as it was.", "In our tests the cohesive energies of 22 transition metals missed by 0.4 eV per atom on average, and a compound carries its elements' errors in proportion.", "In our tests the cohesive energies of Th to Cm missed by up to 1 eV per atom.", "A label such as K1 counts that element's sites, in the structure's order.", "The formation energy is relative to bcc K, hcp Sc (ferromagnetic in r²SCAN, unlike the real metal; the moments lower that metal by about 40 meV per Sc atom), α-U and O₂ molecules.", "Our list of phases has no other structure of this formula, so none was compared.", "Uranium has no stable isotope, so this crystal is radioactive.", "Where empty 5f levels set the gap, that in r²SCAN can be far narrower than a hybrid functional's, and we haven't tested it against measurement.", "With spin–orbit coupling a gap in r²SCAN is usually too narrow, so it needn't be nearer the real one than the gap without."], "structure": {"cell": {"a": 5.933, "c": 7.28}, "sites": [["K", "1a", 0, 0, 0], ["K", "2d", "1/3", "2/3", 0.3393], ["Sc", "1b", 0, 0, 0.5], ["U", "2d", "1/3", "2/3", 0.8234], ["O", "3e", 0.5, 0, 0], ["O", "6i", 0.169, 0.831, 0.6685]], "relaxed_in": "r²SCAN", "before_relaxation": {"source": "a calculated one from the Alexandria database", "space_group": "P-3m1", "cell": {"a": 5.986, "c": 7.339}, "sites": [["K", "1a", 0, 0, 0], ["K", "2d", "1/3", "2/3", 0.3394], ["Sc", "1b", 0, 0, 0.5], ["U", "2d", "1/3", "2/3", 0.8242], ["O", "3e", 0.5, 0, 0], ["O", "6i", 0.1694, 0.8306, 0.669]]}}, "values": {"formation_energy_eV_per_atom": -3.096, "energy_above_hull_meV_per_atom": 6, "cohesive_energy_eV_per_atom": 5.97, "band_gap_eV": 2.08, "gap_is_direct": false, "least_direct_gap_eV": 2.15, "density_g_per_cm3": 5.85, "volume_Å3_per_atom": 14.79, "magnetic_order": "none", "formation_energy_with_spin_orbit_eV_per_atom": -3.13, "band_gap_with_spin_orbit_eV": 1.8, "least_direct_gap_with_spin_orbit_eV": 1.87, "dimensions_of_bonding": 3, "is_polar": false, "nearest_neighbours_Å": {"U–O": 2.03, "Sc–O": 2.13, "K–O": 2.93}, "neighbours": {"K1": "12 O at 2.97 Å [KO₁₂ cuboctahedron]", "K2": "12 O (3 at 2.93, 6 at 2.97 and 3 at 3.01 Å) [KO₁₂ cuboctahedron]", "Sc": "6 O at 2.13 Å [ScO₆ octahedron]", "U": "6 O (3 at 2.03 and 3 at 2.14 Å) [UO₆ octahedron]", "O1": "2 U at 2.14 Å (180° apart) and 4 K (2 at 2.97 and 2 at 3.01 Å)", "O2": "1 U at 2.03 Å, 1 Sc at 2.13 Å and 4 K (1 at 2.93 and 3 at 2.97 Å)"}, "shortest_distances_of_other_pairs_Å": {"K–U": 3.52, "K–Sc": 3.62}, "lowest_mixture_of_other_formulas": [{"formula": "K2UO4", "space_group": "I4/mmm", "share_of_atoms": 0.467, "formation_energy_eV_per_atom": -2.853, "structure_is_from": "the Materials Project"}, {"formula": "K2U2O7", "space_group": "P2_1", "share_of_atoms": 0.367, "formation_energy_eV_per_atom": -3.075, "structure_is_from": "the Materials Project"}, {"formula": "Sc2O3", "space_group": "Ia-3", "share_of_atoms": 0.167, "formation_energy_eV_per_atom": -3.857, "structure_is_from": "the Materials Project"}], "energy_above_that_mixture_meV_per_atom": 6}, "notes_on_the_results": {"notes": ["Through its 6 O, Sc shares corners with 6 U. Through its 6 O, U shares corners with 3 Sc and 3 U (U–O–U 180°). That count leaves out K.", "No moments survive from a start with parallel spins.", "The band gap is indirect, from K to A. The least direct gap lies at K."]}, "run_times": {"relaxation_and_ground_state": ["The learned potential PET-OMat, first guess at the structure, which DFT may not use (15 atoms): 10 s on 4 vCPUs (Intel Xeon).", "r²SCAN single point, 3 runs (15 atoms): from 7 s (36 k-points) to 27 s (240 k-points) on 4 vCPUs (Intel Xeon), summing to 55 s.", "r²SCAN relaxation (15 atoms, 4×4×4 k-mesh, 6 steps): 69 s on 4 vCPUs (Intel Xeon).", "r²SCAN single point with band energies, 2 runs (15 atoms, 4×4×4 k-mesh): 10 s (bands at 7 k-points) and 17 s (bands at 40 k-points) on 4 vCPUs (Intel Xeon).", "r²SCAN+SOC single point with band energies, 2 runs (15 atoms, 36 k-points): 7 s (with a search for the band edges over many further k-points) and 25 s (bands at 10 k-points) on 16 vCPUs.", "Together these used 19 vCPU-minutes."]}}